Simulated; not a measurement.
{"material": "amorphous SiO₂/largely crystalline HfO₂ with an oxide layer of 75% Mg and 25% B", "family": "dipole layers between amorphous silica and largely crystalline hafnia", "design": {"dopant": "Mg", "codopant": "B", "share": 25}, "added_cations_1e14_per_cm2": {"B": 1.81, "Mg": 5.44}, "method": "Learned potentials made this structure. NEP89 quenched the two films, and PET-MAD relaxed them, and then, with every mass set to 25 u, melted the middle of the stack at 5000 K, held it at 3200 K for 4.5 ps, cooled it to 1400 K in 9 ps and then to 100 K, and relaxed it. r²SCAN at 500 eV (PAW, Γ point, dipole correction) then relaxed it for up to 12 steps, towards 0.12 eV/Å. Atoms tagged 0 stayed where the potentials put them, and those tagged 2 moved as one body. The undoped stacks' and crystalline oxides' values were calculated beforehand in the DFT code, with the same PAW files. A threshold shift is the vacuum step of a blank, which is the same stack with a layer of HfO₂, less this stack's.", "check_against_measurements": "This method missed its check: for six elements, differences between mean shifts were 0.32 V off, where 0.25 was allowed and predicting no change gives 0.44. That supports a large change's direction, and not its size. The other quantities are unchecked.", "limits": "There is no silicon channel, gate metal or fixed charge, and the layer was put at the interface by hand. The potentials have no explicit long-range electrostatics. PET-MAD's energies favour large dipoles more than r²SCAN's do, so it probably exaggerates differences between layers. The slab's free faces can set its gap. The melt's height is fixed by an assumed volume for each oxide, which the added thickness mostly repeats.", "note": "This is one small glass. Its step scatters from glass to glass by 0.6 to 1.2 V, depending on the layer, so only the mean of many is a prediction. A state's shares are as the DFT code divides it among the atoms, and another division would give other shares.", "zero_of_the_shifts": "The blank only adds HfO₂ to HfO₂, which should shift nothing, yet its vacuum step lies 0.26 ± 0.05 V from that of the stack with no layer, for an unknown cause. So the zero of these shifts is unsure by about that much, and those from the blank were mostly more negative than the measured ones. This layer's mean shift is negative from the blank and positive from the stack with no layer, so the calculation doesn't show which way it moves a threshold.", "threshold_shift_of_all_cells_V": {"mean": -0.248, "standard_error": 0.075, "cells": 127, "mean_from_the_stack_with_no_layer": 0.017}, "r2SCAN": {"vacuum_step_hafnia_less_silica_eV": -1.266, "slab_gap_eV": 3.954, "highest_filled_state_shares": {"Si": 0.04, "O": 0.94, "Hf": 0.0, "Mg": 0.02, "B": 0.0}, "lowest_empty_state_shares": {"Si": 0.0, "O": 0.4, "Hf": 0.6, "Mg": 0.0, "B": 0.0}, "threshold_shift_V": -0.518, "largest_force_left_eV_per_angstrom": 0.101, "dopants": {"B": {"effective_coordination_number": 2.97, "oxygen_bond_angstrom": 1.373, "share_of_its_oxygens_on_Si": 0.17, "share_of_its_oxygens_on_Hf": 0.67}, "Mg": {"effective_coordination_number": 4.18, "oxygen_bond_angstrom": 2.025, "share_of_its_oxygens_on_Si": 0.55, "share_of_its_oxygens_on_Hf": 0.64}}, "Si_O_Si_bridges": 42, "oxygens_on_one_Si": 13, "O_O_bonds": 0}, "structure_from_the_learned_potentials": {"cell_angstrom": [10.5, 10.5, 28.0], "elements": "Si Si Si O O Si O Si O O O O O Si O Si O Si O O O Si O O Si O O O O O Si Si Si O Si Si O Si O O O O Si O Si O O O O O Si Si O O O Si Si O O O Si O O Si O O O O O O O O O O Hf O Hf Hf Hf O O Hf O O O O O O Hf Hf O Hf Hf O O Hf Hf O O Hf Hf Hf O O O Hf O Hf O Hf Hf O O O O O Hf O O Hf O O O O O O O O O O Hf O O O O O Hf O O Hf O O O Hf Mg Mg B O O O O B Mg O Mg O Mg O O Mg O", "tags": "01111111100001010101110111110010001100111110011111000000000100001001011121112222112112211221212212122121211122121112112211112121121122212122222111111111111111111", "positions_angstrom": [[6.223, 4.49, 6.414], [6.174, 4.432, 9.555], [8.472, 2.837, 10.807], [1.287, 1.202, 13.321], [10.333, 9.194, 11.122], [1.808, 4.482, 10.681], [0.897, 4.92, 9.407], [9.898, 8.149, 12.31], [1.026, 4.397, 12.106], [4.187, 0.811, 5.763], [7.568, 8.087, 5.865], [6.368, 3.982, 7.942], [7.666, 4.291, 5.666], [3.05, 7.016, 11.565], [9.73, 7.758, 7.346], [2.521, 0.67, 12.42], [4.166, 2.169, 7.957], [8.483, 2.748, 13.847], [9.373, 4.705, 7.6], [8.892, 3.334, 12.358], [1.623, 2.22, 15.887], [0.684, 1.409, 14.824], [4.89, 8.663, 6.218], [9.682, 6.684, 11.801], [7.126, 7.917, 13.436], [5.906, 6.034, 9.856], [6.963, 7.064, 12.023], [6.508, 8.989, 10.39], [3.679, 10.112, 8.057], [10.27, 10.38, 7.074], [6.933, 9.436, 8.848], [9.988, 9.17, 8.088], [6.169, 7.696, 6.674], [6.127, 0.39, 8.239], [6.009, 7.378, 10.783], [3.921, 2.508, 10.808], [9.416, 6.224, 5.317], [9.2, 7.764, 5.811], [9.724, 3.027, 9.794], [2.51, 3.084, 10.261], [0.482, 5.155, 14.278], [8.496, 8.96, 12.897], [1.257, 9.28, 10.347], [8.571, 9.499, 8.765], [10.389, 3.931, 8.613], [4.543, 7.671, 11.442], [7.858, 1.383, 10.898], [7.521, 4.061, 10.322], [2.995, 5.565, 10.892], [7.453, 1.484, 13.797], [9.216, 4.729, 5.97], [3.746, 9.859, 6.437], [6.428, 7.874, 8.298], [5.076, 3.48, 5.808], [2.205, 9.547, 5.896], [0.645, 10.102, 5.74], [0.906, 2.618, 6.071], [0.977, 9.071, 8.708], [0.717, 1.18, 5.269], [5.033, 3.595, 10.379], [3.995, 2.358, 6.337], [5.842, 6.102, 6.376], [2.51, 2.918, 5.945], [4.596, 0.791, 8.72], [4.469, 1.059, 10.259], [0.59, 2.769, 7.691], [10.373, 3.712, 5.394], [1.975, 0.125, 10.944], [10.183, 8.895, 5.045], [3.3, 9.962, 13.136], [6.19, 9.397, 13.432], [2.816, 7.032, 13.165], [9.767, 4.645, 21.132], [0.278, 8.222, 13.676], [6.606, 5.559, 15.206], [10.419, 6.69, 16.623], [1.018, 0.51, 21.425], [6.267, 8.418, 22.522], [2.763, 3.172, 22.525], [6.267, 9.892, 21.133], [6.612, 5.951, 17.084], [9.909, 7.15, 18.431], [6.266, 1.92, 20.94], [0.945, 0.861, 19.308], [9.575, 1.204, 17.525], [4.515, 1.875, 22.898], [1.017, 1.88, 22.898], [4.61, 0.834, 19.328], [3.693, 9.017, 17.052], [9.767, 3.174, 22.525], [2.768, 9.895, 21.139], [6.219, 6.935, 18.735], [6.264, 3.17, 22.524], [4.96, 4.582, 15.183], [1.017, 7.128, 22.898], [9.77, 8.423, 22.527], [8.294, 10.024, 17.719], [2.767, 1.922, 20.939], [4.886, 9.533, 15.637], [4.516, 0.508, 21.424], [4.514, 5.757, 21.418], [4.148, 8.425, 13.985], [6.27, 7.168, 20.936], [2.883, 7.935, 15.615], [8.013, 1.875, 22.896], [10.066, 2.422, 18.927], [2.353, 4.91, 16.691], [2.821, 1.652, 18.813], [8.018, 7.125, 22.891], [1.016, 5.762, 21.422], [6.248, 1.932, 18.809], [1.013, 4.322, 22.951], [1.453, 3.281, 18.863], [7.859, 8.168, 18.479], [6.603, 0.972, 17.124], [4.515, 4.316, 22.946], [3.5, 3.34, 15.587], [1.072, 6.046, 19.197], [9.773, 1.924, 20.941], [2.768, 8.421, 22.525], [10.152, 9.076, 17.993], [4.712, 1.776, 15.21], [7.758, 0.678, 19.356], [8.227, 5.718, 19.164], [8.015, 4.318, 22.947], [7.763, 3.362, 18.895], [9.769, 9.895, 21.138], [4.932, 8.324, 18.341], [9.608, 4.251, 17.84], [6.266, 4.642, 21.133], [2.703, 4.917, 18.595], [3.976, 3.088, 17.94], [4.518, 7.123, 22.891], [2.766, 7.172, 20.938], [9.777, 7.174, 20.939], [2.518, 3.955, 13.944], [8.015, 5.757, 21.42], [7.908, 9.74, 15.791], [2.764, 4.644, 21.136], [8.017, 0.507, 21.425], [4.519, 9.565, 22.95], [8.015, 9.567, 22.95], [1.019, 9.57, 22.955], [6.209, 0.512, 15.173], [7.377, 0.005, 12.114], [0.702, 0.053, 17.338], [8.46, 4.491, 18.561], [8.121, 6.917, 14.336], [3.553, 1.951, 12.286], [2.097, 7.979, 10.737], [7.965, 4.149, 14.52], [1.394, 4.466, 13.451], [1.358, 6.996, 14.718], [0.314, 10.458, 15.423], [0.364, 4.767, 16.289], [9.837, 2.343, 14.632], [9.505, 9.1, 14.852], [2.64, 0.082, 17.528], [5.737, 7.154, 14.233], [9.251, 5.438, 13.172], [4.507, 5.7, 19.255]]}, "structure_after_r2SCAN": {"cell_angstrom": [10.5, 10.5, 28.0], "elements": "Si Si Si O O Si O Si O O O O O Si O Si O Si O O O Si O O Si O O O O O Si Si Si O Si Si O Si O O O O Si O Si O O O O O Si Si O O O Si Si O O O Si O O Si O O O O O O O O O O Hf O Hf Hf Hf O O Hf O O O O O O Hf Hf O Hf Hf O O Hf Hf O O Hf Hf Hf O O O Hf O Hf O Hf Hf O O O O O Hf O O Hf O O O O O O O O O O Hf O O O O O Hf O O Hf O O O Hf Mg Mg B O O O O B Mg O Mg O Mg O O Mg O", "tags": "01111111100001010101110111110010001100111110011111000000000100001001011121112222112112211221212212122121211122121112112211112121121122212122222111111111111111111", "positions_angstrom": [[6.223, 4.49, 6.414], [6.194, 4.418, 9.551], [8.484, 2.806, 10.779], [1.32, 1.144, 13.263], [10.386, 9.157, 11.117], [1.853, 4.451, 10.621], [0.926, 4.908, 9.371], [9.944, 8.069, 12.257], [1.075, 4.342, 12.039], [4.187, 0.811, 5.763], [7.568, 8.087, 5.865], [6.368, 3.982, 7.942], [7.666, 4.291, 5.666], [3.085, 6.981, 11.498], [9.73, 7.758, 7.346], [2.565, 0.632, 12.374], [4.166, 2.169, 7.957], [8.541, 2.669, 13.813], [9.373, 4.705, 7.6], [8.926, 3.275, 12.328], [1.698, 2.114, 15.834], [0.739, 1.331, 14.772], [4.89, 8.663, 6.218], [9.74, 6.614, 11.714], [7.174, 7.847, 13.38], [5.915, 6.018, 9.818], [7.01, 7.024, 11.951], [6.523, 8.994, 10.38], [3.679, 10.112, 8.057], [10.27, 10.38, 7.074], [6.934, 9.448, 8.839], [9.988, 9.17, 8.088], [6.169, 7.696, 6.674], [6.127, 0.39, 8.239], [6.041, 7.364, 10.738], [3.956, 2.494, 10.802], [9.416, 6.224, 5.317], [9.2, 7.764, 5.811], [9.742, 3.018, 9.787], [2.559, 3.056, 10.207], [0.508, 5.073, 14.2], [8.546, 8.879, 12.847], [1.294, 9.264, 10.323], [8.571, 9.499, 8.765], [10.389, 3.931, 8.613], [4.581, 7.644, 11.424], [7.862, 1.354, 10.838], [7.542, 4.049, 10.319], [3.036, 5.542, 10.809], [7.539, 1.389, 13.733], [9.216, 4.729, 5.97], [3.746, 9.859, 6.437], [6.428, 7.874, 8.298], [5.076, 3.48, 5.808], [2.205, 9.547, 5.896], [0.645, 10.102, 5.74], [0.906, 2.618, 6.071], [0.977, 9.071, 8.708], [0.717, 1.18, 5.269], [5.071, 3.582, 10.398], [3.995, 2.358, 6.337], [5.842, 6.102, 6.376], [2.51, 2.918, 5.945], [4.596, 0.791, 8.72], [4.513, 1.048, 10.26], [0.59, 2.769, 7.691], [10.373, 3.712, 5.394], [2.014, 0.111, 10.896], [10.183, 8.895, 5.045], [3.347, 9.917, 13.07], [6.24, 9.333, 13.355], [2.84, 6.967, 13.092], [9.819, 4.537, 21.016], [0.324, 8.12, 13.62], [6.654, 5.48, 15.121], [10.448, 6.601, 16.527], [1.07, 0.402, 21.309], [6.318, 8.31, 22.406], [2.814, 3.064, 22.408], [6.318, 9.784, 21.017], [6.695, 5.793, 17.007], [9.937, 7.043, 18.335], [6.318, 1.812, 20.823], [0.989, 0.756, 19.194], [9.614, 1.089, 17.422], [4.566, 1.767, 22.781], [1.068, 1.772, 22.781], [4.657, 0.757, 19.208], [3.738, 8.918, 16.94], [9.818, 3.066, 22.408], [2.82, 9.787, 21.022], [6.261, 6.809, 18.628], [6.315, 3.063, 22.408], [5.004, 4.515, 15.105], [1.068, 7.02, 22.782], [9.821, 8.315, 22.41], [8.334, 9.895, 17.612], [2.819, 1.814, 20.823], [4.906, 9.475, 15.536], [4.568, 0.4, 21.308], [4.566, 5.649, 21.301], [4.194, 8.356, 13.887], [6.321, 7.061, 20.819], [2.94, 7.83, 15.526], [8.064, 1.768, 22.779], [10.096, 2.312, 18.813], [2.371, 4.856, 16.59], [2.86, 1.559, 18.687], [8.069, 7.017, 22.775], [1.068, 5.654, 21.305], [6.321, 1.808, 18.705], [1.064, 4.214, 22.835], [1.482, 3.181, 18.764], [7.907, 8.046, 18.38], [6.67, 0.854, 17.023], [4.567, 4.208, 22.829], [3.556, 3.263, 15.513], [1.111, 5.942, 19.087], [9.824, 1.816, 20.824], [2.819, 8.313, 22.408], [10.195, 8.964, 17.896], [4.792, 1.714, 15.127], [7.811, 0.554, 19.248], [8.29, 5.599, 19.067], [8.066, 4.21, 22.83], [7.825, 3.246, 18.796], [9.821, 9.787, 21.021], [5.016, 8.204, 18.177], [9.649, 4.141, 17.72], [6.317, 4.534, 21.016], [2.734, 4.812, 18.482], [3.978, 3.013, 17.798], [4.57, 7.015, 22.775], [2.817, 7.064, 20.821], [9.829, 7.066, 20.822], [2.558, 3.895, 13.883], [8.067, 5.649, 21.304], [7.944, 9.595, 15.694], [2.815, 4.536, 21.02], [8.068, 0.399, 21.308], [4.57, 9.457, 22.833], [8.067, 9.459, 22.834], [1.07, 9.462, 22.838], [6.262, 0.425, 15.082], [7.437, -0.063, 12.041], [0.744, -0.061, 17.262], [8.512, 4.378, 18.451], [8.169, 6.806, 14.239], [3.577, 1.931, 12.27], [2.158, 7.968, 10.673], [7.996, 4.043, 14.503], [1.434, 4.397, 13.385], [1.405, 6.895, 14.659], [0.363, 10.374, 15.346], [0.382, 4.682, 16.195], [9.905, 2.283, 14.59], [9.56, 9.021, 14.772], [2.685, -0.036, 17.444], [5.786, 7.097, 14.176], [9.299, 5.361, 13.081], [4.554, 5.591, 19.144]]}, "run_times": ["melt and quench of 2 cells with the learned potential PET-MAD, 64 runs (161 atoms): 2,740 to 5,607 s each on 4 vCPUs (AMD EPYC, Intel Xeon).", "r²SCAN relaxation, 128 runs (161 atoms): 110 to 922 s each on 16 vCPUs (AMD EPYC, Intel Xeon).", "HSE06 single point, 4 runs (161 atoms): 529 to 701 s each on 16 vCPUs (AMD EPYC, Intel Xeon)."]}